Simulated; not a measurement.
{"material": "rutile TiO₂ with 1 Hf for Ti in 8 formula units, as a (101) film clamped to the lattice of RuO₂", "wanted": "its permittivity, soft modes and gap, as a capacitor's dielectric", "series": ["rutile TiO₂ with 1 M for Ti in 8 formula units, as a (101) film clamped to the lattice of RuO₂: M changes", "rutile TiO₂ with 1 Hf for Ti in 8 formula units, as a (hkl) film clamped to the lattice of RuO₂: the film's plane changes", "rutile TiO₂ with 1 Hf for Ti in 8 formula units, as a (101) film clamped to the lattice of an electrode: the electrode changes"], "method": "Plane-wave PAW DFT in VASP 6.6.1 (a patched build, r10), at 0 K and without spin, in a neutral periodic cell, Ti₇HfO₁₆. It has a cutoff of 600 eV, mostly the GW potentials, a correction for Pulay stress, and 16 k-points, moved a quarter of a step off Γ. The learned potential PET-MAD searched for distortions from 33 shaken starts, and PBEsol relaxed its lowest 2 minima and went on from the lowest. Each functional relaxed the atoms and the lattice itself, and went on downhill wherever a vibration at Γ was unstable, alone or with a strain, whose stiffness was taken from the learned potential. So only distortions with this cell's period were tried. The film is a bulk cell with no surfaces, which can stretch and shear out of its plane. Its strain is counted from the stress-free cell's lattice in the same functional, with the shear that its dopants' order gives it, and is positive in tension. The electrode gives only its lattice, which is relaxed in that functional without spin. The misfit is between the two crystals' lattices, each averaged to its ideal phase's symmetry. Force constants are by central differences: along all 69 directions in PBEsol, and along the soft and polar ones (12 in r²SCAN+rVV10 and 15 in the LDA) in the others, with PBEsol's between the rest. Optical permittivities and Born charges are by perturbation theory, which VASP doesn't have for meta-GGAs. So each permittivity that is labelled r²SCAN+rVV10 has that functional's structure and forces, but PBEsol's optical part and Born charges on that structure. For fields of 1 MV/cm, the atoms are relaxed at fixed strain under the field's forces on their zero-field Born charges, with the symmetry that the field leaves. Gaps are on a finer mesh through Γ. A hybrid's is for the r²SCAN+rVV10 structure, as PBEsol's gap there plus the hybrid's change from it on a coarse mesh. The dielectric-dependent hybrid is PBE0 with its share of exact exchange set to 1 over PBEsol's mean optical permittivity there.", "definitions": "Permittivities are relative and at fixed strain, for one domain with classical ions at 0 K, and have no part from moving walls, hopping defects or carriers. a, b and c are the conventional axes of the ideal rutile structure, as this cell deforms them. Where it shears them, values along a, b and c are along the three perpendicular directions that lie nearest to them. A mean is a third of the trace. A numerical range is for every force constant being 0.1 eV/Å² stiffer or softer, and a permittivity is given as over a value where a direction that carries a dipole is too flat to resolve. The permittivity between two fields is the change in electric displacement over the change in field, each applied to the relaxed cell. An axis's soft mode is the lowest transverse vibration that gives at least a tenth of the ions' permittivity along it, or else the one that gives most. Where several give about a tenth, a slight change in the forces can change which that is. Even with no strain, a film's plane can split equal vibrations, and so their share. A negative frequency is an imaginary one. A polar distortion is one that allows a polarisation which the ions on their ideal sites wouldn't, and may be only a dopant's off-centring. Shifts are from the nearest ideal sites, less the anions' mean shift. Their polarisation has no part from the electrons, and includes that of the atoms that move around a dopant or vacancy, which isn't ferroelectricity. Space groups hold within 0.012 Å, and coordinations are Hoppe's effective ones. A cell's framework is the bonds of the cations on Ti's sites, up to 1.3 times each one's mean length. The cell counts as its phase while it keeps most of the ideal framework's bonds, gains few others, and keeps roughly its shape, so it may be tilted, distorted, or rebuilt around a dopant.", "known_errors": ["Against measurements, where the first method is judged by marks that were set beforehand. In these checks alone, a cell with any polar distortion counts as having a 1/ε of 0, since none of the measured crystals is ferroelectric.", "1/ε of rutile, anatase, SnO₂ and GeO₂ at room temperature, in r²SCAN+rVV10, PBEsol and the LDA: 7 values are off by a mean 27%, 31% and 21%, or with signs −23%, −31% and −19% (mark 20%). That misses.", "1/ε of rutile, titanates and BaZrO₃ under 50 K, in r²SCAN+rVV10, PBEsol and the LDA: 6 values are off by a mean 32%, 49% and 31%, or with signs −27%, −49% and −2.7% (mark 20%). That misses.", "1/ε between undoped oxides or their axes, in r²SCAN+rVV10, PBEsol and the LDA: 20 changes are off by 23%, 24% and 26% of their mean size (mark 50%); the sign is right in 20, 20 and 20 of 20 (mark 80%). That passes. Scored again afterwards, with each polar cell's own permittivity: 20 changes are off by 24%, 26% and 26% of their mean size; the sign is right in 20, 19 and 20 of 20.", "1/ε with doping or alloying, in rutile, perovskites and MgO, where Al in rutile has only a sign, in r²SCAN+rVV10, PBEsol and the LDA: 7 changes are off by 132%, 122% and 136% of their mean size (mark 50%); the sign is right in 8, 5 and 7 of 10 (mark 80%). That misses. Scored again afterwards, with each polar cell's own permittivity: 7 changes are off by 62%, 72% and 63% of their mean size; the sign is right in 8, 6 and 7 of 10.", "Anatase's soft mode under strain, with no measurement on strained rutile, in r²SCAN+rVV10, PBEsol and the LDA: 3 changes are off by 113%, 121% and 62% of their mean size (mark 50%); the sign is right in 3, 3 and 3 of 3 (mark 100%). That misses.", "SrTiO₃'s permittivity between ±1 MV/cm at room temperature, from a fit that is probably extrapolated, and which of two directions in rutile a field lowers more, in r²SCAN+rVV10, PBEsol and the LDA: 1 value is off by 39%, 54% and 17%, or with signs 39%, 54% and 17% (mark 30%); the sign is right in 1, 1 and 1 of 1 (mark 100%). That misses.", "Undoped oxides' soft modes at room temperature, in r²SCAN+rVV10, PBEsol and the LDA: 11 values are off by a mean 17%, 27% and 15%, or with signs −14%, −27% and −9% (mark 15%). That misses.", "Lattice constants from rutile to RuO₂, IrO₂ and SnO₂, in r²SCAN+rVV10, PBEsol and the LDA: 6 changes are off by 10%, 17% and 16% of their mean size (mark 20%); the sign is right in 6, 6 and 6 of 6 (mark 100%). That passes.", "Undoped oxides' lattice constants at room temperature, in r²SCAN+rVV10, PBEsol and the LDA: 12 values are off by a mean 0.2%, 0.3% and 1.2%, or with signs −0.2%, −0.3% and −1.2% (mark 0.5%). That passes.", "Undoped oxides' optical permittivity, which for the first method is PBEsol's on its structure, in r²SCAN+rVV10, PBEsol and the LDA: 7 values are off by a mean 15%, 16% and 15%, or with signs 15%, 16% and 15% (mark 10%). That misses.", "Undoped oxides' gaps, mostly optical ones, in HSE06, the dielectric-dependent hybrid, r²SCAN+rVV10, PBEsol and the LDA: 18 values are off by a mean 8%, 6%, 29%, 42% and 40%, or with signs −2.6%, 3.0%, −29%, −42% and −40% (mark 10%); 11 changes are off by 38%, 20%, 38%, 48% and 43% of their mean size (mark 50%); the sign is right in 10, 11, 10, 9 and 10 of 11 (mark 80%). That passes.", "Undoped rutile TiO₂ is much too soft here. Its permittivity in r²SCAN+rVV10 is about 270 along a and 440 along c, against a measured 90 and 167 at room temperature, and 115 and 251 at 4 K (Samara and Peercy). So it probably turns polar too readily with strain or dopants. In PBEsol even the stress-free crystal distorts, by its vibration at (½, ½, ¼), which the real one doesn't.", "A ferroelectric cell's permittivity is that of one frozen domain. So a dopant or strain that makes it more polar can lower it here, and yet raise it at room temperature, by bringing the Curie point nearer. No such permittivity has a check against measurements.", "A finer k-mesh moved a soft mode's force constant by up to 0.1 eV/Å² in rutile, anatase and SrTiO₃, which is about 3% of a permittivity of 100, and 30% of one of 1,000. Equivalent axes can differ by as much. Four cases were repeated whole on finer meshes, which moved their gaps by under 1%.", "In the first 63 repeats in Quantum ESPRESSO, with other potentials, PBEsol's 1/ε differed by a median 3%. Soft crystals differed more: KTaO₃'s permittivity was about 330 here and 2,500 there, and BaO's 109 and 75.", "A doped cell is one arrangement, and not an average over them. So the arrangement, and the cell's shape, can decide the sign of a change, and of a trend with the share.", "The learned potential slightly favours polar forms. Of the first 135 cells that were searched again from another seed, two ended lower, by 1 and 4 meV per formula unit. "], "doubts": ["Some of these results are doubtful; see the notes after them."], "static_permittivity_normal_to_the_film": {"r²SCAN+rVV10": 392, "PBEsol": 520, "LDA": 394}, "static_permittivity_along_a_b_c": {"r²SCAN+rVV10": [260, 164, 281], "PBEsol": [251, 149, 404], "LDA": [322, 186, 246]}, "mean_static_permittivity": {"r²SCAN+rVV10": 235, "PBEsol": 268, "LDA": 251}, "principal_static_permittivities": {"r²SCAN+rVV10": [107, 147, 450], "PBEsol": [114, 135, 550], "LDA": [99.4, 145, 510]}, "optical_permittivity_along_a_b_c": {"PBEsol on the r²SCAN+rVV10 structure": [7.14, 6.89, 8.13], "PBEsol": [7.05, 6.8, 8.07], "LDA": [7.24, 6.97, 8.19]}, "normal to the film": {"static_permittivity's_numerical_range": {"r²SCAN+rVV10": [327, 510], "PBEsol": [413, 740], "LDA": [321, 550]}, "permittivity_between_fields_of_±1_MV_per_cm": {"r²SCAN+rVV10": 245, "PBEsol": 299, "LDA": 216}, "polarisation_gained_in_each_field_uC_per_cm2": {"r²SCAN+rVV10": [21.57, 21.57], "PBEsol": [26.41, 26.41], "LDA": [19.04, 19.04]}, "energy_stored_in_each_field_J_per_cm3": {"r²SCAN+rVV10": [7.61, 7.61], "PBEsol": [8.09, 8.09], "LDA": [7.26, 7.26]}}, "soft_mode_along_a_b_c_per_cm": {"r²SCAN+rVV10": [43, 43, 43], "PBEsol": [41, 41, 41], "LDA": [38, 38, 38]}, "its_share_of_the_ions'_permittivity": {"r²SCAN+rVV10": [0.57, 0.46, 0.28], "PBEsol": [0.55, 0.39, 0.45], "LDA": [0.63, 0.53, 0.26]}, "the_cell's_lowest_and_highest_optical_vibration_per_cm": {"PBEsol": [41, 841]}, "gap_eV": {"r²SCAN+rVV10": 2.35, "PBEsol": 1.97, "LDA": 1.95, "HSE06": 3.54, "dielectric-dependent hybrid": 3.2}, "dielectric-dependent_hybrid's_share_of_exact_exchange": 0.135, "space_group": {"r²SCAN+rVV10": "P-1", "PBEsol": "P-1", "LDA": "P-1"}, "a_b_c_A": {"r²SCAN+rVV10": [4.626, 4.466, 3.001], "PBEsol": [4.631, 4.466, 2.994], "LDA": [4.596, 4.43, 2.97]}, "angles_deg": {"r²SCAN+rVV10": [90.0, 88.3, 90.5], "PBEsol": [89.9, 88.1, 90.6], "LDA": [90.0, 88.2, 90.4]}, "volume_per_formula_unit_A3": {"r²SCAN+rVV10": 30.99, "PBEsol": 30.94, "LDA": 30.22}, "mean_polar_shift_of_Ti_along_a_b_c_A": {"r²SCAN+rVV10": [0.0, 0.0, 0.0], "PBEsol": [0.0, 0.0, 0.0], "LDA": [0.0, 0.0, 0.0]}, "as_a_film": {"normal_along_a_b_c": [0.54, 0.0, 0.84], "electrode's_a_c_A": {"r²SCAN+rVV10": [4.466, 3.106], "PBEsol": [4.466, 3.094], "LDA": [4.43, 3.077]}, "strain_of_a_c_that_sets_the_plane_percent": {"r²SCAN+rVV10": [-3.35, 4.0], "PBEsol": [-3.56, 3.94], "LDA": [-3.41, 4.12]}, "mean_stress_in_the_plane_GPa": {"r²SCAN+rVV10": -8.4, "PBEsol": -8.5, "LDA": -8.4}, "energy_over_the_stress-free_cell_meV_per_formula_unit": {"r²SCAN+rVV10": 36.1, "PBEsol": 40.4, "LDA": 36.0}}, "what_explains_them_in_r²SCAN+rVV10": {"by_element": {"Ti": {"mean_bond_A": 1.944, "shortest_bond_A": 1.895, "coordination": 5.9, "largest_shift_A": 0.1, "mean_PBEsol_born_charge_along_a_b_c_e": [6.38, 6.07, 7.36]}, "Hf": {"mean_bond_A": 2.044, "shortest_bond_A": 2.021, "coordination": 6.0, "largest_shift_A": 0.0, "mean_PBEsol_born_charge_along_a_b_c_e": [6.14, 5.79, 7.03]}, "O": {"largest_shift_A": 0.14, "mean_PBEsol_born_charge_along_a_b_c_e": [-3.18, -3.02, -3.66]}}, "framework's_bonds": {"ideal": 48, "lost": 0, "new": 0}, "valence_edge": {"over_the_mean_potential_at_the_oxygen_cores_eV": 122.7, "elements'_shares": {"O": 0.98}}, "conduction_edge": {"over_the_mean_potential_at_the_oxygen_cores_eV": 125.04, "elements'_shares": {"Ti": 0.94, "O": 0.05}}}, "changes": {"from": "rutile TiO₂ with 1 Hf for Ti in 8 formula units, stress-free", "1000 over the mean static permittivity": {"r²SCAN+rVV10": -0.7, "PBEsol": -0.4, "LDA": -1.3, "methods_agree_on_the_sign": "yes"}, "the gap, in eV": {"r²SCAN+rVV10": 0.01, "PBEsol": -0.02, "LDA": 0.01, "HSE06": 0.0, "dielectric-dependent hybrid": -0.03, "methods_agree_on_the_sign": "too close to tell"}}, "r²SCAN+rVV10_structure": {"cell_A": [[4.604, 4.448, -0.109], [4.645, -4.484, -0.109], [-4.942, 0.013, -5.885]], "fractional_positions": {"Ti": "0.3800 0.8919 0.7587; 0.8700 0.3581 0.7413; 0.2504 0.2588 0.5022; 0.6250 0.1250 0.2500; 0.9996 0.9912 0.9978; 0.7523 0.7398 0.5028; 0.4977 0.5102 0.9972", "Hf": "0.1250 0.6250 0.2500", "O": "0.3832 0.1783 0.7465; 0.3633 0.5728 0.7498; 0.0563 0.7676 0.5147; 0.4611 0.7485 0.5197; 0.1127 0.3137 0.2517; 0.1373 0.9363 0.2483; 0.1937 0.4824 0.9853; 0.8668 0.0717 0.7535; 0.8867 0.6772 0.7502; 0.5514 0.2582 0.4945; 0.9452 0.2379 0.4981; 0.6335 0.4292 0.2482; 0.3048 0.0121 0.0019; 0.6986 0.9918 0.0055; 0.6165 0.8208 0.2518; 0.7889 0.5015 0.9803"}}, "notes_on_the_results": {"doubts": ["In r²SCAN+rVV10, PBEsol and the LDA a vibration that carries a dipole is so soft that the static permittivity normal to the film is uncertain by more than 20%.", "The dopants have one of several orientations to the film, the same at every strain. In the stress-free cell, PBEsol's permittivity is 251 normal to this plane, and 251 to 320 over the planes that are equivalent without dopants or distortions."]}, "run_times": ["a search with the learned potential PET-MAD, 3 runs (12 to 24 atoms): 31 to 109 s each on 16 vCPUs (AMD EPYC).", "PBEsol relaxation in VASP, 6 runs (12 to 24 atoms): 155 to 435 s each on 16 vCPUs (AMD EPYC, Intel Xeon).", "PBEsol forces on displaced atoms in VASP, 10 runs (24 atoms): 677 to 1,309 s each on 16 vCPUs (AMD EPYC, Intel Xeon).", "r²SCAN+rVV10 relaxation in VASP, 3 runs (12 to 24 atoms): 980 to 1,044 s each on 16 vCPUs (AMD EPYC).", "PBEsol permittivity and Born charges by perturbation theory in VASP, 3 runs (24 atoms): 887 to 1,349 s each on 16 vCPUs (AMD EPYC).", "r²SCAN+rVV10 forces on displaced atoms in VASP, 9 runs (24 atoms): 422 to 1,044 s each on 16 vCPUs (AMD EPYC, Intel Xeon).", "r²SCAN+rVV10 relaxation under constant forces in VASP, 3 runs (24 atoms): 994 to 1,438 s each on 16 vCPUs (AMD EPYC, Intel Xeon).", "r²SCAN+rVV10 levels on a fine mesh in VASP (24 atoms): 421 s on 16 vCPUs (Intel Xeon).", "PBEsol relaxation under constant forces in VASP (24 atoms): 888 s on 16 vCPUs (AMD EPYC).", "PBEsol levels on a fine mesh in VASP, 3 runs (24 atoms): 166 to 322 s each on 16 vCPUs (AMD EPYC, Intel Xeon).", "LDA relaxation in VASP, 3 runs (12 to 24 atoms): 314 to 631 s each on 16 vCPUs (AMD EPYC, Intel Xeon).", "LDA forces on displaced atoms in VASP, 5 runs (24 atoms): 539 to 787 s each on 16 vCPUs (AMD EPYC).", "LDA permittivity and Born charges by perturbation theory in VASP (24 atoms): 1,317 s on 16 vCPUs (AMD EPYC).", "LDA relaxation under constant forces in VASP (24 atoms): 389 s on 16 vCPUs (Intel Xeon).", "LDA levels on a fine mesh in VASP (24 atoms): 363 s on 16 vCPUs (AMD EPYC).", "HSE06 single point in VASP, 2 runs (24 atoms): 901 to 1,356 s each on 32 vCPUs (AMD EPYC).", "dielectric-dependent hybrid single point in VASP (24 atoms): 769 s on 32 vCPUs (AMD EPYC)."]}